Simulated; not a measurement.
{"formula": "C11H18N2Sn", "space_group": "P-1", "property": "orbital make-up of the electronic states", "method": {"name": "r²SCAN+rVV10, with Löwdin's projections of the states", "program": "our DFT code", "known_error": "In our tests on 61 crystals, our DFT code and VASP agreed within 0.05 eV on a centre and 1 point on a share nine times in ten, but another choice of orbitals often changes a share by 10 to 60% of itself, and typically moves a centre by 0.1 eV, or by 0.3 for an early metal's d and 0.7 for a metal's p."}, "notes": ["Our DFT code projects the states on free atoms' orbitals, made orthogonal by Löwdin's method, and our own script averages over energy, so counts and shares are approximate.", "A shell's centre is the mean energy of the middle 80% of its filled states, over all its element's atoms, and its marks are the means around their 10% and 90% points. Its count includes its share of the bonds, so a formally empty shell has one too.", "What a shell has below the lowest energy that is counted, as in the 2s bands of N, O and F, is left out, so its count can be short.", "Energies are from the valence-band top, and states are counted down to −12 eV, or −17 for Sn 5s. A shell may have gaps between its marks, so its centre is a mean and needn't be a level. Weight in a distant band can pull a mark far out, and the centre too.", "The shares of the highest filled and the lowest empty state are means over any states that are degenerate with them. Those within 0.3 eV can differ, since a flatter band nearby can outweigh that state.", "The rest of the states lies in shells that aren't named, such as most elements' outer s, or in no orbital, as between the atoms.", "These states are calculated without spin–orbit coupling, which would split Sn 5p.", "The remaining notes are on the crystal's structure and ground state.", "In a crystal of molecules, the gap in r²SCAN+rVV10 was typically 35 to 45% narrower than by G₀W₀ in our tests."], "structure": {"cell": {"a": 7.431, "b": 8.918, "c": 8.959, "alpha": 105.14, "beta": 90.98, "gamma": 100.27}, "sites": [["N", "2i", 0.0928, 0.3871, 0.435], ["N", "2i", 0.2513, 0.29, 0.7057], ["H", "2i", 0.0341, 0.2441, 0.1349], ["H", "2i", 0.0463, 0.1373, 0.7816], ["H", "2i", 0.0796, 0.623, 0.0947], ["H", "2i", 0.0479, 0.1039, 0.5782], ["H", "2i", 0.1986, 0.735, 0.2729], ["H", "2i", 0.1779, 0.0329, -0.0146], ["H", "2i", 0.2388, 0.5417, 0.1859], ["H", "2i", 0.2165, 0.0424, 0.6801], ["H", "2i", 0.2469, 0.3589, 0.9485], ["H", "2i", 0.2674, 0.7835, 0.7721], ["H", "2i", 0.2843, 0.6853, 0.9189], ["H", "2i", 0.4246, 0.6547, 0.7591], ["H", "2i", 0.407, 0.9259, 0.1125], ["H", "2i", 0.4251, 0.2559, 0.8793], ["H", "2i", 0.4396, 0.4548, 0.8719], ["H", "2i", 0.4571, 0.4089, 0.6012], ["H", "2i", 0.4931, 0.0448, 0.3937], ["H", "2i", 0.4943, 0.2231, 0.6156], ["Sn", "2i", 0.0731, 0.4874, 0.6677], ["C", "2i", 0.1354, 0.6161, 0.2056], ["C", "2i", 0.1354, 0.2016, 0.1937], ["C", "2i", 0.1341, 0.1343, 0.6852], ["C", "2i", 0.1773, 0.2704, 0.3554], ["C", "2i", 0.216, 0.0808, 0.1085], ["C", "2i", 0.2891, 0.6737, 0.7948], ["C", "2i", 0.3135, 0.2099, 0.4242], ["C", "2i", 0.3428, 0.0194, 0.1793], ["C", "2i", 0.3461, 0.3429, 0.8602], ["C", "2i", 0.389, 0.2856, 0.5877], ["C", "2i", 0.3889, 0.0859, 0.3366]], "relaxed_in": "r²SCAN+rVV10", "starting_structure": "a measured one from the Crystallography Open Database"}, "values": {"filled_shells": {"N 2p": {"electrons_per_atom": 3.6, "centre_eV": -4.42, "lower_mark_eV": -8.6, "upper_mark_eV": -0.6}, "H 1s": {"electrons_per_atom": 0.6, "centre_eV": -6.08, "lower_mark_eV": -9.6, "upper_mark_eV": -3.9}, "Sn 5s": {"electrons_per_atom": 1.0, "centre_eV": -7.63, "lower_mark_eV": -13.1, "upper_mark_eV": -4.7}, "Sn 5p": {"electrons_per_atom": 1.4, "centre_eV": -3.65, "lower_mark_eV": -7.5, "upper_mark_eV": -2.0}, "C 2p": {"electrons_per_atom": 3.0, "centre_eV": -5.56, "lower_mark_eV": -9.2, "upper_mark_eV": -2.1}}, "shares_within_0.3_eV_of_the_valence_band_top_percent": {"C 2p": 56, "N 2p": 39, "H 1s": 1, "the rest": 3}, "shares_within_0.3_eV_of_the_conduction_band_bottom_percent": {"C 2p": 82, "H 1s": 5, "N 2p": 1, "Sn 5p": 1, "the rest": 11}, "shares_of_the_highest_filled_state_percent": {"C 2p": 55, "N 2p": 42, "H 1s": 1, "the rest": 2}, "shares_of_the_lowest_empty_state_percent": {"C 2p": 78, "H 1s": 7, "Sn 5p": 1, "the rest": 13}}, "ground_state": {"method": "r²SCAN+rVV10", "program": "our DFT code", "energy_above_hull_meV_per_atom": 145, "magnetic_order": "none"}, "run_times": {"this_property": ["Our DFT code, r²SCAN+rVV10 single point with density of states (64 atoms, 36 k-points, 392-point k-mesh for the density of states): 2.0 min on 16 vCPUs (AMD EPYC)."]}}